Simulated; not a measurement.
{"formula": "Mn6O11F", "space_group": "Cm", "property": "magnetic ordering temperature, exchange couplings and magnons", "method": {"name": "r²SCAN+U (U = 1.7 eV on Mn) fit to collinear orders' energies, with a classical Monte Carlo", "program": "The DFT code and UppASD 6.0.2", "known_error": "On oxides and fluorides with a U it was mostly too low, and came within a quarter of the measured ordering temperature for 7 of 9 in our first test but only 1 of 11 in a second, where it gave 0.1 to 2 times the measured one, and it was far too high for a ferromagnetic iodide."}, "notes": ["These values belong to the calculated collinear order, which may well not be the real one, and another order would have others.", "The couplings are from the energies of collinear orders, with the relaxed crystal held. 213 runs were made, in cells of up to 36 atoms. The k-meshes have 60 to 147 points.", "The Curie–Weiss temperature is much rougher than an ordering temperature, and can have the wrong sign where couplings compete.", "A coupling's neighbours are the number of such pairs that an atom of its first site has, on average.", "With a U the couplings and magnons may still be too strong. Classical spins order too low, which can hide that in the temperature.", "An element's sites are numbered as they come in the structure.", "The remaining notes are on the crystal's structure and ground state.", "In our tests on oxides, the gap in r²SCAN with a U missed measured ones by 0.5 eV on average, and was about as often too wide as too narrow.", "r²SCAN+U can choose the wrong magnetic order, or give one to a crystal that really has none."], "caution": "Some of these results are doubtful; see the notes after them.", "structure": {"cell": {"a": 8.601, "b": 6.198, "c": 6.994, "beta": 113.18}, "sites": [["Mn", "2a", 0, 0, 0], ["Mn", "2a", 0.0037, 0, 0.4826], ["Mn", "2a", 0.3293, 0, 0.8286], ["Mn", "2a", 0.3345, 0, 0.3191], ["Mn", "2a", 0.6525, 0, 0.6627], ["Mn", "2a", 0.6666, 0, 0.1607], ["O", "2a", 0.1064, 0, 0.2809], ["O", "2a", 0.23, 0, 0.0267], ["O", "2a", 0.4297, 0, 0.6209], ["O", "2a", 0.5665, 0, 0.3666], ["O", "2a", 0.7645, 0, 0.9571], ["O", "4b", -0.0026, 0.3052, 0.9918], ["O", "4b", 0.1652, 0.1963, 0.6635], ["O", "4b", 0.3307, 0.3049, 0.3221], ["F", "2a", 0.8866, 0, 0.6941]], "relaxed_in": "r²SCAN+U (U = 1.7 eV on Mn)", "starting_structure": "a calculated one from the Materials Project"}, "values": {"curie_temperature_K": null, "mean_field_temperature_K": null, "curie_weiss_temperature_K": 43, "model_keeps_the_order": null, "magnon_bandwidth_meV": null, "mean_spins_with_what_they_induce_μB": {"Mn1": 3.0, "Mn2": 4.0, "Mn3": 3.0, "Mn4": 3.0, "Mn5": 3.0, "Mn6": 3.0}, "chief_couplings": [{"pair": "Mn4–Mn5", "distance_Å": 2.84, "neighbours": 1, "spins": "parallel", "J_meV": -3.0}, {"pair": "Mn4–Mn5", "distance_Å": 4.56, "neighbours": 2, "spins": "parallel", "J_meV": -0.8}, {"pair": "Mn4–Mn5", "distance_Å": 6.2, "neighbours": 1, "spins": "parallel", "J_meV": -2.0}, {"pair": "Mn1–Mn4", "distance_Å": 2.86, "neighbours": 1, "spins": "parallel", "J_meV": 19.5}, {"pair": "Mn1–Mn4", "distance_Å": 4.37, "neighbours": 2, "spins": "parallel", "J_meV": -0.7}, {"pair": "Mn1–Mn4", "distance_Å": 6.46, "neighbours": 1, "spins": "parallel", "J_meV": 1.1}, {"pair": "Mn2–Mn6", "distance_Å": 2.89, "neighbours": 1, "spins": "opposed", "J_meV": -14.8}, {"pair": "Mn2–Mn6", "distance_Å": 4.37, "neighbours": 2, "spins": "opposed", "J_meV": 1.2}, {"pair": "Mn2–Mn6", "distance_Å": 6.46, "neighbours": 1, "spins": "opposed", "J_meV": 1.7}, {"pair": "Mn2–Mn6", "distance_Å": 6.84, "neighbours": 2, "spins": "opposed", "J_meV": 1.6}, {"pair": "Mn2–Mn3", "distance_Å": 2.89, "neighbours": 1, "spins": "opposed", "J_meV": -13.4}, {"pair": "Mn2–Mn3", "distance_Å": 4.54, "neighbours": 2, "spins": "opposed", "J_meV": 0.6}, {"pair": "Mn2–Mn3", "distance_Å": 6.23, "neighbours": 1, "spins": "opposed", "J_meV": 4.0}, {"pair": "Mn2–Mn3", "distance_Å": 6.84, "neighbours": 2, "spins": "opposed", "J_meV": 0.7}, {"pair": "Mn3–Mn6", "distance_Å": 2.92, "neighbours": 1, "spins": "parallel", "J_meV": -2.3}, {"pair": "Mn3–Mn6", "distance_Å": 6.85, "neighbours": 2, "spins": "parallel", "J_meV": 0.6}, {"pair": "Mn1–Mn5", "distance_Å": 2.99, "neighbours": 1, "spins": "parallel", "J_meV": 4.8}, {"pair": "Mn1–Mn5", "distance_Å": 5.7, "neighbours": 1, "spins": "parallel", "J_meV": -1.1}, {"pair": "Mn1–Mn5", "distance_Å": 6.43, "neighbours": 1, "spins": "parallel", "J_meV": 1.5}, {"pair": "Mn1–Mn5", "distance_Å": 6.88, "neighbours": 2, "spins": "parallel", "J_meV": 0.7}, {"pair": "Mn1–Mn2", "distance_Å": 3.36, "neighbours": 1, "spins": "parallel", "J_meV": 35.2}, {"pair": "Mn1–Mn2", "distance_Å": 3.63, "neighbours": 1, "spins": "parallel", "J_meV": 5.5}, {"pair": "Mn1–Mn2", "distance_Å": 7.05, "neighbours": 2, "spins": "parallel", "J_meV": 0.6}, {"pair": "Mn2–Mn5", "distance_Å": 3.4, "neighbours": 2, "spins": "parallel", "J_meV": -3.8}, {"pair": "Mn2–Mn5", "distance_Å": 3.7, "neighbours": 1, "spins": "parallel", "J_meV": 9.3}, {"pair": "Mn2–Mn5", "distance_Å": 5.21, "neighbours": 1, "spins": "parallel", "J_meV": 2.0}, {"pair": "Mn2–Mn5", "distance_Å": 5.33, "neighbours": 1, "spins": "parallel", "J_meV": 2.4}, {"pair": "Mn1–Mn6", "distance_Å": 3.41, "neighbours": 2, "spins": "opposed", "J_meV": -2.4}, {"pair": "Mn1–Mn6", "distance_Å": 5.39, "neighbours": 1, "spins": "opposed", "J_meV": 0.9}, {"pair": "Mn3–Mn4", "distance_Å": 3.41, "neighbours": 1, "spins": "opposed", "J_meV": -3.1}, {"pair": "Mn4–Mn6", "distance_Å": 3.41, "neighbours": 2, "spins": "opposed", "J_meV": -5.0}, {"pair": "Mn2–Mn4", "distance_Å": 3.42, "neighbours": 2, "spins": "parallel", "J_meV": -2.2}, {"pair": "Mn2–Mn4", "distance_Å": 3.46, "neighbours": 1, "spins": "parallel", "J_meV": 19.4}, {"pair": "Mn2–Mn4", "distance_Å": 5.41, "neighbours": 1, "spins": "parallel", "J_meV": 2.2}, {"pair": "Mn1–Mn3", "distance_Å": 3.44, "neighbours": 2, "spins": "opposed", "J_meV": -4.9}, {"pair": "Mn1–Mn3", "distance_Å": 3.48, "neighbours": 1, "spins": "opposed", "J_meV": -7.4}, {"pair": "Mn1–Mn3", "distance_Å": 5.36, "neighbours": 1, "spins": "opposed", "J_meV": 2.0}, {"pair": "Mn1–Mn3", "distance_Å": 5.41, "neighbours": 1, "spins": "opposed", "J_meV": 1.3}, {"pair": "Mn3–Mn5", "distance_Å": 3.45, "neighbours": 2, "spins": "opposed", "J_meV": -7.0}, {"pair": "Mn5–Mn6", "distance_Å": 3.56, "neighbours": 1, "spins": "opposed", "J_meV": -2.9}]}, "ground_state": {"method": "r²SCAN+U", "program": "dft", "energy_above_hull_meV_per_atom": 30, "magnetic_order": "ferrimagnetic", "kind_of_order_is_decided_in_this_method": false}, "notes_on_the_results": {"notes": ["They are fitted to E = −Σ J e·e over pairs of unit vectors, so a positive J favours parallel spins. There are 108 couplings, out to 7.3 Å, which take in those of longer bonds. Of the couplings, 68 are too small to tell from none, and taken as none. The fit has no separate term for 19 bonds within that reach, the shortest at 6.89 Å, so their couplings are either missing or taken in by others. The fit misses the energies by 1.0 meV per spin, where those energies span 43 meV per spin. So large a misfit could hide weak couplings that matter, so the results are rough.", "All of one atom's couplings add up to: Mn1 +85.4, Mn2 +79.4, Mn3 +36.9, Mn4 +43.1, Mn5 +23.1, Mn6 +23.2 meV. In such a sum each counts as positive where it favours this order. In the model, parallel spins lie 21 meV per spin above this order, with the structure held.", "Cooled in UppASD, the model ends in a spiral or canted state, 0.81 meV per spin below this order. That gain is 3.2% of the cooled state's energy. In that state the Mn4–Mn5 pairs at 2.84 Å that are parallel in this order have a mean cosine of −0.62, and the Mn2–Mn5 pairs at 3.40 Å that are parallel in this order have a mean cosine of +0.36. The gain is under twice what the fit misses its own energies by, so it doesn't show which state is really lower.", "In a classical Monte Carlo (UppASD) the cooled state orders at 72 K, against 251 K in mean field. Since that state isn't the collinear order that was calculated, neither of its temperatures is given as a value. In a ferrimagnet the Curie–Weiss temperature describes only the susceptibility far above the transition, and says little about the transition itself.", "With the same couplings, quantum spins that all had one S would have mean-field and Curie–Weiss temperatures (S + 1)/S times as large as these classical ones. But the model's moments differ in size, and if the real spins do too, no such factor holds.", "The remaining notes are on the crystal's structure and ground state.", "Another structure of this formula, one from the Materials Project in space group Amm2, lies 5 meV per atom below the crystal.", "The magnetic order is undecided, since the runs disagree on how the lowest states rank.", "Against the structure on which the magnetic orders were first compared, the lowest one's relaxation shifts atoms by up to 0.08 Å."]}, "run_times": {"this_property": ["r²SCAN+U single point, 213 runs (spin-polarised): from 10 s (18 atoms, 147 k-points) to 3.0 min (36 atoms, 64 k-points) on 16 vCPUs, summing to 1.7 h.", "UppASD, classical Heisenberg Monte Carlo temperature scan with the model's ground state (6 spins and 55 couplings per cell, supercells of some thousands of spins): 17 s on 16 vCPUs (Intel Xeon).", "Together these used 28 vCPU-hours."]}}